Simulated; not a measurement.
{"film": "amorphous InGaZnO₄ (cooled at 270 K/ps)", "defect": "one H in an oxygen vacancy", "method": "Plane-wave PAW DFT in VASP 6.6.1, with the potentials In_d, Ga_d_GW, Zn, O and H, at 450 eV, in a periodic amorphous cell of about 72 metal atoms, made self-consistent at the one k-point (¼, ¼, ¼). Each run begins with a rough one in PBEsol, which in a charged cell gives a BRMIX warning, as it starts from neutral atoms. Every run is a single point at a structure that r²SCAN relaxed in our DFT code, in a cell that a learned potential had quenched. A defect's structure is a minimum from a search about one site. It needn't be the lowest there, nor its charge the stable one. The cell has one defect for about 100 O, and a uniform background cancels any charge. Its O are matched to the perfect film's by the least movement, which also names any vacant site, and a distance from the defect is from the nearest of that site and its H. r²SCAN and LAK are meta-GGAs, and HSE06 is a screened hybrid. A shift is a core electron's binding energy, as XPS sees it, less its element's mean in the perfect cell. An initial-state shift has no hole, and is that of the depth of r²SCAN's 1s level, for the metals too. A shift with the hole comes from the cost in total energy of taking an electron from one atom's O 1s, In 3d, Ga 2p or Zn 2p shell and out of the cell, while the valence electrons relax, without spin, and the atoms and the other core electrons are held. That cost less the 1s level's depth is set against its mean over eight O, or two atoms of that metal, drawn at random from the perfect cell, and the difference is added to the initial-state shift. A defect's cell is aligned with the perfect one on the levels of the half of the atoms that lie furthest from the defect. The atoms described are any hydroxyl's O, the nearest metal to any H on metal and, where electrons are trapped, the nearby metal or pair of metals whose spheres gain most s electrons in r²SCAN. Beside an H, those must also match the metals that hold the electrons in our DFT code. If that leaves no O or no metal, the most changed one is added, which is that within 4 Å whose 1s level the defect moves most, up or down. In, Ga and Zn count as bonded to O within 2.65, 2.35 and 2.5 Å, and to H within 2.45, 2.2 and 2.25, and H to O within 1.3.", "film's_making": "The film is modelled by 8 cubic, periodic and stoichiometric cells of 168 atoms, with no surface and no hydrogen of their own. A learned potential cooled each from a melt, at 270 K/ps from 1,900 to 700 K, at no pressure. r²SCAN relaxed the cells to zero pressure, though a cube keeps a shear stress of about 1 GPa, and aged them: it put a vacancy (neutral, and +2) or a proton at each O, or a hydride beside each metal atom, relaxed, undid that and relaxed again, and kept any form that was over 0.04 eV lower with no O–O or metal–metal bond. A wider search can still find lower ones. A sputtered or ALD film isn't made so, and its structure may differ.", "known_errors": "An initial-state shift can have the wrong sign beside a defect: in our first 450 or so defects, r²SCAN's hole added 0.4 to 1.0 eV at a hydroxyl, and took 0.3 to 1.0 eV from a metal with trapped electrons, 0.2 ± 0.1 from a hydride's metal and 0.1 ± 0.2 from an O beside a vacancy. Beside a charged defect that was alone, with no free carriers, the shifts would be roughly 0.2 eV higher for each positive charge and lower for each negative one, which can be 100% of them, and that isn't added. The few drawn atoms leave the zero of the shifts with a hole unsure by about 0.04 eV, or 8% of a shift of 0.5 eV. In five defects' cells, a cutoff of 600 eV or four k-points moved r²SCAN's shifts by at most 0.01 eV, or 2% of their mean size. Between gases, such shifts were within about 5% of those of PySCF with all electrons, though each metal had only two or three gases. No larger cell was tried, and no second code has repeated a film.", "lab_check": "Against hydroxyls' measured O 1s shifts in eight crystalline hydroxides and oxyhydroxides, r²SCAN's were 14% (0.16 eV) off on average, mostly too small, which passes our bar of 25%. LAK's and HSE06's were 12% off. In amorphous InGaZnO₄, ZnGa₂O₄ and ZnAl₂O₄, seven separations of O 1s from a metal's line, less the same in that metal's own oxide, were 92% (0.23 eV) off in r²SCAN, which misses that bar, though the sources themselves scatter by 0.1 to 0.3 eV. The shifts of metal–metal bonds in GaSe and InSe had the right sign and were 33% too small, but are too few for a test. No shift at a vacancy or a hydride was checked.", "series": "XPS shifts: single H atoms in oxygen vacancies in amorphous InGaZnO₄ (cooled at 270 K/ps)", "cell": {"name": "cell 4, site 121", "atoms_with_no_defect": "In24 Ga24 Zn24 O96", "side_Å": 12.87, "film's_density_g/cm³": 5.75}, "charge": "−1", "hydrogen_is": "H on metal", "metals_about_the_vacant_site_in_the_perfect_film": "InGaZn", "atoms_within_4_Å_of_the_defect_or_described_below,_by_their_numbers_in_this_cell,_xyz_in_Å": "the vacant site: 1.10 1.19 2.54; H 167: 0.00 0.00 0.00; Zn 71: 1.50 2.71 2.56; Zn 62: -0.17 1.64 -0.24; In 2: 0.05 -0.43 -1.88; In 21: 2.14 0.81 4.17; Ga 42: 0.96 -1.17 1.75; O 108: -0.86 -0.98 2.00; O 150: 2.29 -0.74 0.56; O 124: 1.37 1.23 -1.72; O 164: -1.67 1.75 1.02; O 109: 1.68 -1.23 3.41; O 119: -1.46 -1.88 -1.18; Ga 39: -1.84 -1.84 0.67; O 116: 2.59 2.48 0.66; O 115: -1.72 1.05 -1.93; Zn 50: 2.90 0.83 -0.43; O 85: -0.21 4.04 2.69; O 89: 0.46 0.34 5.57; O 92: 1.04 -2.22 -2.19; O 148: -3.29 -0.74 0.89; O 112: 2.55 4.39 2.59; O 76: 1.31 -3.04 1.28; O 86: 3.76 2.09 4.74; In 23: -2.57 0.53 2.44; O 152: -0.11 3.56 -0.41; In 0: -3.37 1.37 -0.54; O 97: -2.18 1.82 4.16; Ga 32: 2.86 -2.57 0.16; Zn 57: -1.03 1.45 5.78; O 137: 0.12 0.35 -3.93", "about_this_form": ["In r²SCAN this form's highest filled level lies over the conduction edge or within 0.3 eV of it, so in a larger cell the band may take its electrons.", "The perfect film here is a lower form of the cell, to which the search for this defect led, though the drawn atoms are the first form's.", "Its H is bonded as at charge +1, and metals nearby trap the two further electrons. Except in Ga-rich films with no In, such forms nearly always lie over their site's form at +1 in HSE06, even with the Fermi level at the conduction edge.", "The film doesn't go back once this defect is undone, so its changes include a lasting rearrangement."], "atoms": [{"line": "O 1s of atom 86", "is": "the most changed O within 4 Å", "neighbours_(and_how_many_O_each_metal_has)": "Zn at 2.03 Å (5 O), In at 2.05 Å (6 O), In at 2.14 Å (4 O)", "from_the_defect_Å": 3.57, "in_the_perfect_film": "Zn at 2.00 Å (4 O), In at 2.05 Å (5 O), In at 2.12 Å (6 O)", "moved_from_there_Å": 1.03, "initial-state_shift_in_r²SCAN_eV": -1.11, "of_which_the_change_from_the_perfect_film_eV": -0.73, "shift_with_the_hole_eV": {"r²SCAN": -1.5, "LAK": -1.54, "HSE06": -1.59}}, {"line": "Zn 2p of atom 62", "is": "the nearest metal to an H on metal", "neighbours": "O at 1.93, 1.96, 2.17 and 2.38 Å; H at 1.66 Å; nearest metal In at 2.65 Å", "from_the_defect_Å": 1.66, "in_the_perfect_film": "O at 1.93, 1.98, 2.01 and 2.07 Å; nearest metal Ga at 2.79 Å", "moved_from_there_Å": 1.1, "initial-state_shift_in_r²SCAN_eV": 0.65, "of_which_the_change_from_the_perfect_film_eV": 0.88, "shift_with_the_hole_eV": {"r²SCAN": 0.23, "LAK": 0.25, "HSE06": 0.2}}, {"line": "Zn 2p of atom 71", "is": "a metal with a share of the trapped electrons", "neighbours": "O at 1.98, 2.17 and 2.20 Å; nearest metal In at 2.58 Å", "from_the_defect_Å": 1.57, "in_the_perfect_film": "O at 1.95, 1.98, 2.00 and 2.05 Å; nearest metal In at 2.78 Å", "moved_from_there_Å": 0.73, "s_electrons_gained_in_r²SCAN": 0.1, "initial-state_shift_in_r²SCAN_eV": 0.67, "of_which_the_change_from_the_perfect_film_eV": 0.59, "shift_with_the_hole_eV": {"r²SCAN": -0.02, "LAK": -0.03, "HSE06": -0.08}}, {"line": "In 3d of atom 21", "is": "a metal with a share of the trapped electrons", "neighbours": "O at 2.14, 2.20, 2.23 and 2.23 Å; nearest metal Zn at 2.58 Å", "from_the_defect_Å": 1.97, "in_the_perfect_film": "O at 2.05, 2.09, 2.13, 2.14 and 2.16 Å; nearest metal Zn at 2.78 Å", "moved_from_there_Å": 0.37, "s_electrons_gained_in_r²SCAN": 0.1, "initial-state_shift_in_r²SCAN_eV": -0.25, "of_which_the_change_from_the_perfect_film_eV": 0.1, "shift_with_the_hole_eV": {"r²SCAN": -0.72, "LAK": -0.78, "HSE06": -0.83}}], "other_atoms_within_4_Å": {"columns": "the atom (and its neighbours), its distance from the defect in Å, its initial-state shift in r²SCAN, and the change in that from the perfect film, in eV", "rows": ["In 2 (5 O and 1 H, was 6 O) 1.93 0.22 0.58", "Ga 42 (4 O, was 5 O) 2.31 -0.17 0.03", "O 108 (InGa2) 2.39 0.16 0.20", "O 150 (Ga2Zn, was InGaZn) 2.47 -0.42 0.12", "O 124 (InGaZn2, was InGaZn) 2.52 -0.22 0.32", "O 164 (In3Zn) 2.63 -0.24 0.28", "O 109 (In2Ga, was In2GaZn) 2.64 -0.28 -0.34", "O 119 (In3Ga) 2.65 0.54 0.22", "Ga 39 (4 O) 2.69 -0.13 0.12", "O 116 (In2Zn2, was In2Zn) 2.73 0.11 0.31", "O 115 (In2GaZn, was In2Ga) 2.79 -0.10 0.23", "Zn 50 (4 O, was 3 O) 3.04 -0.40 -0.56", "O 85 (In3Zn) 3.14 0.35 -0.03", "O 89 (In3Zn) 3.20 -0.21 -0.09", "O 92 (In2Ga) 3.28 0.10 0.30", "O 148 (In3Ga) 3.49 0.04 0.13", "O 112 (In2Zn2) 3.51 -0.19 -0.25", "O 76 (Ga2Zn2) 3.54 0.35 -0.04", "In 23 (6 O) 3.58 0.35 0.32", "O 152 (In2Zn2) 3.59 -0.08 -0.01", "In 0 (7 O) 3.67 0.02 0.17", "O 97 (In2Zn2) 3.71 0.51 0.00", "Ga 32 (5 O, was 4 O) 3.85 -0.26 -0.57", "Zn 57 (4 O) 3.88 0.29 0.04", "O 137 (In2Ga2, was In2GaZn) 3.94 0.01 0.34"]}, "initial-state_shifts_in_r²SCAN_of_the_cell's_95_O": {"mean_change_from_the_perfect_film_of_the_18_within_4_Å_eV": 0.05, "greatest_eV": {"here": 0.8, "at_the_same_sites_in_the_perfect_film": 0.73}, "number_over_+0.8_eV": {"here": 1, "at_the_same_sites_in_the_perfect_film": 0}}, "rough_addition_to_the_shifts_beside_the_defect_if_it_were_alone,_with_no_background_or_free_carriers,_as_a_point_charge_in_the_film's_calculated_static_permittivity_eV": -0.21, "mean_seconds_for_one_hole_on_16_vCPUs,_with_the_last_two_starting_from_r²SCAN's_orbitals": {"the start in PBEsol": 258, "r²SCAN": 429, "LAK": 518, "HSE06": 2737}, "run_times": ["r²SCAN ground state, with core levels and field gradients, in VASP, 2 runs (168 atoms): 456 to 859 s each on 16 vCPUs (AMD EPYC, Intel Xeon).", "single points with a core hole in r²SCAN, then LAK, then HSE06, in VASP, 4 runs (168 atoms): 3,300 to 5,000 s each on 16 vCPUs (AMD EPYC, Intel Xeon).", "LAK ground state, with core levels and field gradients, in VASP (168 atoms): 843 s on 16 vCPUs (AMD EPYC).", "HSE06 ground state, with core levels and field gradients, in VASP (168 atoms): 3,094 s on 16 vCPUs (AMD EPYC)."]}